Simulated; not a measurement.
{"material": "amorphous SiO₂/largely crystalline HfO₂ with an oxide layer of 75% Sn and 25% Y", "family": "dipole layers between amorphous silica and largely crystalline hafnia", "design": {"dopant": "Sn", "codopant": "Y", "share": 25}, "added_cations_1e14_per_cm2": {"Sn": 5.44, "Y": 1.81}, "method": "Learned potentials made this structure. NEP89 quenched the two films, and PET-MAD relaxed them, and then, with every mass set to 25 u, melted the middle of the stack at 5000 K, held it at 3200 K for 4.5 ps, cooled it to 1400 K in 9 ps and then to 100 K, and relaxed it. r²SCAN at 500 eV (PAW, Γ point, dipole correction) then relaxed it for up to 12 steps, towards 0.12 eV/Å. Atoms tagged 0 stayed where the potentials put them, and those tagged 2 moved as one body. The undoped stacks' and crystalline oxides' values were calculated beforehand in the DFT code, with the same PAW files. A threshold shift is the vacuum step of a blank, which is the same stack with a layer of HfO₂, less this stack's.", "check_against_measurements": "This method missed its check: for six elements, differences between mean shifts were 0.32 V off, where 0.25 was allowed and predicting no change gives 0.44. That supports a large change's direction, and not its size. The other quantities are unchecked. No measured shift was compared for Sn. Measured with Y alone, in other stacks: −0.14 V for 0.1 nm of its oxide, and −0.22 V for 0.7 nm (Zheng et al., IEEE Transactions on Electron Devices, 2022).", "limits": "There is no silicon channel, gate metal or fixed charge, and the layer was put at the interface by hand. The potentials have no explicit long-range electrostatics. PET-MAD's energies favour large dipoles more than r²SCAN's do, so it probably exaggerates differences between layers. The slab's free faces can set its gap. The melt's height is fixed by an assumed volume for each oxide, which the added thickness mostly repeats.", "note": "This is one small glass. Its step scatters from glass to glass by 0.6 to 1.2 V, depending on the layer, so only the mean of many is a prediction. A state's shares are as the DFT code divides it among the atoms, and another division would give other shares.", "zero_of_the_shifts": "The blank only adds HfO₂ to HfO₂, which should shift nothing, yet its vacuum step lies 0.26 ± 0.05 V from that of the stack with no layer, for an unknown cause. So the zero of these shifts is unsure by about that much, and those from the blank were mostly more negative than the measured ones. This layer's mean shift is negative from the blank and positive from the stack with no layer, so the calculation doesn't show which way it moves a threshold.", "threshold_shift_of_all_cells_V": {"mean": -0.056, "standard_error": 0.067, "cells": 123, "mean_from_the_stack_with_no_layer": 0.187}, "r2SCAN": {"vacuum_step_hafnia_less_silica_eV": -1.216, "slab_gap_eV": 3.071, "highest_filled_state_shares": {"Si": 0.0, "O": 0.95, "Hf": 0.03, "Sn": 0.0, "Y": 0.01}, "lowest_empty_state_shares": {"Si": 0.03, "O": 0.6, "Hf": 0.03, "Sn": 0.32, "Y": 0.02}, "threshold_shift_V": -0.024, "largest_force_left_eV_per_angstrom": 0.108, "dopants": {"Sn": {"effective_coordination_number": 4.97, "oxygen_bond_angstrom": 2.025, "share_of_its_oxygens_on_Si": 0.36, "share_of_its_oxygens_on_Hf": 0.6}, "Y": {"effective_coordination_number": 4.53, "oxygen_bond_angstrom": 2.233, "share_of_its_oxygens_on_Si": 0.2, "share_of_its_oxygens_on_Hf": 0.7}}, "Si_O_Si_bridges": 43, "oxygens_on_one_Si": 10, "O_O_bonds": 0}, "structure_from_the_learned_potentials": {"cell_angstrom": [10.5, 10.5, 29.0], "elements": "Si Si O O O O Si Si O Si Si Si O O Si O O O O O Si Si Si O Si Si O O Si Si O Si O O O O O Si Si O O O O O O O O O O O Si O Si O O O Si O O O Si O O O O O O O O Si Si O O O O O Hf Hf Hf O O O Hf O O O O O Hf O Hf O Hf O O O O Hf O O Hf O Hf Hf Hf O O Hf Hf O Hf O O O O O Hf O O O O O Hf Hf Hf O Hf O Hf O O O O O O Hf O O O O O Hf O Hf O Sn O Sn O O O O O O O Y O O Sn O Sn O O O Sn Y Sn", "tags": "11101110100010000010101010011111000100001110011001001010010111100110010111211111121212222121212112221222111211222212111221212112221111222222112111111111111111111111111", "positions_angstrom": [[9.829, 8.846, 13.028], [8.244, 0.935, 9.053], [1.732, 5.661, 9.326], [2.651, 1.291, 7.068], [4.253, 7.29, 12.228], [9.101, 7.881, 11.972], [3.789, 8.808, 12.617], [8.625, 1.405, 5.958], [7.235, 4.416, 14.0], [2.862, 2.906, 6.998], [1.826, 6.92, 8.351], [10.411, 3.842, 5.909], [2.471, 8.699, 13.525], [6.499, 3.457, 7.232], [7.624, 4.631, 7.276], [4.256, 3.054, 6.077], [7.015, 5.874, 6.452], [8.949, 10.359, 5.536], [6.728, 9.095, 11.746], [7.37, 8.236, 5.41], [0.186, 0.316, 10.856], [3.783, 0.12, 7.106], [2.606, 4.402, 9.785], [3.461, 9.398, 6.074], [7.583, 7.772, 11.447], [7.291, 8.768, 8.616], [8.755, 1.414, 7.602], [7.157, 5.94, 16.5], [10.368, 3.546, 14.631], [8.067, 3.88, 10.079], [10.489, 1.745, 11.541], [3.841, 5.719, 12.207], [2.096, 7.242, 5.205], [6.136, 8.044, 7.726], [7.091, 1.838, 5.472], [2.517, 5.471, 13.106], [9.135, 4.276, 6.822], [0.604, 6.722, 5.692], [6.324, 7.329, 6.263], [3.176, 3.6, 8.457], [10.446, 7.912, 14.214], [0.279, 9.775, 12.106], [7.793, 2.311, 9.754], [7.843, 4.937, 8.84], [9.776, 2.42, 5.327], [7.542, 7.739, 9.842], [1.799, 8.266, 9.278], [1.421, 3.504, 6.492], [3.222, 7.095, 7.528], [9.595, 4.064, 10.592], [3.409, 7.758, 6.05], [8.639, 8.682, 7.657], [6.625, 4.992, 12.598], [4.869, 7.239, 5.541], [3.472, 9.455, 11.151], [10.0, 7.893, 5.428], [8.78, 8.806, 6.009], [1.54, 0.225, 9.975], [7.026, 10.352, 8.864], [7.043, 4.195, 11.278], [0.222, 3.328, 11.491], [5.049, 4.902, 12.898], [1.664, 3.522, 10.765], [5.224, 0.85, 6.881], [3.758, 9.966, 8.566], [0.074, 3.8, 13.024], [3.764, 5.065, 10.713], [0.204, 5.249, 5.072], [0.657, 6.54, 7.31], [2.675, 9.578, 9.738], [5.748, 2.313, 6.36], [9.382, 0.127, 9.899], [4.2, 5.47, 15.798], [6.246, 2.463, 20.118], [7.932, 2.511, 23.923], [8.144, 9.066, 16.562], [7.504, 5.972, 18.632], [4.746, 4.297, 19.826], [4.848, 7.785, 19.79], [9.109, 7.091, 18.013], [3.71, 9.631, 19.852], [2.682, 6.016, 23.916], [10.136, 7.687, 19.737], [10.374, 2.514, 23.866], [3.659, 6.021, 20.07], [7.934, 6.01, 23.918], [2.676, 9.515, 23.92], [10.328, 7.766, 21.909], [9.079, 7.763, 23.495], [1.649, 6.61, 16.05], [6.492, 9.511, 22.395], [0.97, 2.521, 20.282], [9.08, 0.76, 23.498], [1.003, 6.053, 20.188], [7.605, 4.258, 22.106], [6.874, 0.5, 15.204], [6.373, 7.786, 18.444], [3.826, 0.762, 23.496], [5.078, 0.761, 21.911], [7.607, 0.758, 22.109], [2.22, 2.613, 18.681], [5.079, 7.76, 21.909], [3.826, 7.764, 23.492], [3.828, 4.263, 23.497], [10.164, 0.705, 19.734], [6.226, 9.632, 20.225], [8.982, 9.446, 19.642], [1.242, 6.016, 22.389], [9.096, 0.17, 15.867], [6.168, 5.964, 20.25], [6.492, 6.01, 22.394], [7.606, 7.762, 22.107], [5.078, 4.261, 21.912], [10.33, 0.762, 21.91], [0.956, 9.527, 20.243], [10.375, 6.015, 23.863], [2.268, 6.075, 18.541], [8.993, 2.383, 19.946], [3.657, 2.537, 20.137], [2.356, 7.766, 22.101], [2.357, 0.765, 22.104], [8.794, 0.889, 17.841], [6.491, 2.508, 22.396], [7.567, 2.532, 18.453], [1.24, 9.515, 22.39], [0.93, 4.265, 18.328], [4.873, 0.831, 19.762], [10.37, 9.515, 23.865], [1.243, 2.514, 22.392], [2.681, 2.515, 23.921], [4.807, 9.731, 13.572], [1.064, 7.888, 18.282], [8.933, 6.011, 20.203], [7.347, 2.992, 16.45], [5.117, 9.511, 23.863], [9.079, 4.259, 23.493], [5.123, 2.511, 23.869], [5.125, 6.015, 23.869], [7.928, 9.511, 23.928], [2.357, 4.264, 22.106], [3.526, 7.698, 18.262], [10.052, 4.261, 19.814], [10.329, 4.26, 21.907], [2.304, 9.523, 18.409], [8.608, 4.254, 18.386], [1.676, 8.533, 15.288], [3.643, 1.157, 18.015], [6.735, 10.279, 13.259], [8.723, 9.8, 13.828], [3.383, 4.288, 18.238], [9.774, 4.871, 15.28], [1.114, 0.82, 18.338], [1.423, 3.392, 15.241], [9.399, 2.18, 14.856], [5.144, 2.694, 15.277], [9.092, 6.778, 15.87], [2.995, 9.607, 16.407], [7.0, 1.646, 12.74], [7.233, 2.469, 14.516], [6.139, 0.602, 18.041], [2.458, 5.073, 15.024], [0.344, 9.902, 15.901], [6.034, 4.274, 18.241], [7.027, 6.528, 12.312], [7.415, 9.509, 18.4], [4.724, 0.67, 16.146], [5.84, 4.457, 16.171]]}, "structure_after_r2SCAN": {"cell_angstrom": [10.5, 10.5, 29.0], "elements": "Si Si O O O O Si Si O Si Si Si O O Si O O O O O Si Si Si O Si Si O O Si Si O Si O O O O O Si Si O O O O O O O O O O O Si O Si O O O Si O O O Si O O O O O O O O Si Si O O O O O Hf Hf Hf O O O Hf O O O O O Hf O Hf O Hf O O O O Hf O O Hf O Hf Hf Hf O O Hf Hf O Hf O O O O O Hf O O O O O Hf Hf Hf O Hf O Hf O O O O O O Hf O O O O O Hf O Hf O Sn O Sn O O O O O O O Y O O Sn O Sn O O O Sn Y Sn", "tags": "11101110100010000010101010011111000100001110011001001010010111100110010111211111121212222121212112221222111211222212111221212112221111222222112111111111111111111111111", "positions_angstrom": [[9.924, 8.9, 12.944], [8.221, 0.96, 9.053], [1.703, 5.652, 9.31], [2.651, 1.291, 7.068], [4.367, 7.389, 12.106], [9.179, 7.896, 11.933], [3.872, 8.884, 12.548], [8.625, 1.405, 5.958], [7.24, 4.594, 13.973], [2.862, 2.906, 6.998], [1.826, 6.92, 8.351], [10.411, 3.842, 5.909], [2.602, 8.704, 13.497], [6.499, 3.457, 7.232], [7.624, 4.631, 7.276], [4.256, 3.054, 6.077], [7.015, 5.874, 6.452], [8.949, 10.359, 5.536], [6.889, 9.248, 11.632], [7.37, 8.236, 5.41], [0.232, 0.367, 10.808], [3.783, 0.12, 7.106], [2.653, 4.446, 9.754], [3.461, 9.398, 6.074], [7.656, 7.86, 11.413], [7.291, 8.768, 8.616], [8.755, 1.414, 7.602], [7.216, 6.2, 16.307], [10.454, 3.719, 14.489], [8.153, 3.877, 10.04], [10.633, 1.762, 11.577], [3.918, 5.83, 12.068], [2.096, 7.242, 5.205], [6.136, 8.044, 7.726], [7.091, 1.838, 5.472], [2.585, 5.591, 12.953], [9.135, 4.276, 6.822], [0.604, 6.722, 5.692], [6.324, 7.329, 6.263], [3.176, 3.6, 8.457], [10.564, 8.007, 14.142], [0.388, 9.776, 12.002], [7.728, 2.336, 9.734], [7.843, 4.937, 8.84], [9.776, 2.42, 5.327], [7.568, 7.726, 9.822], [1.803, 8.263, 9.285], [1.421, 3.504, 6.492], [3.222, 7.095, 7.528], [9.734, 3.947, 10.378], [3.409, 7.758, 6.05], [8.639, 8.682, 7.657], [6.69, 5.136, 12.535], [4.869, 7.239, 5.541], [3.455, 9.543, 11.121], [10.0, 7.893, 5.428], [8.78, 8.806, 6.009], [1.531, 0.261, 9.858], [7.026, 10.352, 8.864], [7.3, 4.314, 11.323], [0.326, 3.346, 11.41], [5.112, 4.951, 12.706], [1.804, 3.539, 10.783], [5.224, 0.85, 6.881], [3.758, 9.966, 8.566], [0.092, 3.956, 12.877], [3.832, 5.204, 10.566], [0.204, 5.249, 5.072], [0.657, 6.54, 7.31], [2.66, 9.598, 9.711], [5.748, 2.313, 6.36], [9.375, 0.214, 9.928], [4.366, 5.685, 15.462], [6.315, 2.739, 19.892], [8.004, 2.798, 23.675], [8.265, 9.288, 16.414], [7.568, 6.232, 18.429], [4.801, 4.576, 19.576], [4.91, 8.05, 19.557], [9.206, 7.308, 17.797], [3.8, 9.909, 19.647], [2.754, 6.302, 23.668], [10.215, 7.958, 19.487], [10.445, 2.8, 23.618], [3.72, 6.286, 19.805], [8.006, 6.296, 23.67], [2.747, 9.801, 23.672], [10.399, 8.053, 21.661], [9.15, 8.049, 23.247], [1.847, 6.738, 15.968], [6.563, 9.797, 22.147], [1.047, 2.804, 20.026], [9.151, 1.046, 23.25], [1.069, 6.347, 19.917], [7.676, 4.544, 21.858], [6.974, 0.652, 15.059], [6.451, 8.057, 18.23], [3.897, 1.048, 23.248], [5.149, 1.047, 21.663], [7.679, 1.045, 21.861], [2.285, 2.888, 18.424], [5.15, 8.046, 21.661], [3.897, 8.05, 23.244], [3.9, 4.549, 23.249], [10.24, 0.986, 19.496], [6.31, 9.918, 19.987], [9.063, 9.709, 19.425], [1.314, 6.302, 22.141], [9.222, 0.37, 15.696], [6.221, 6.232, 20.012], [6.564, 6.296, 22.146], [7.678, 8.049, 21.859], [5.149, 4.548, 21.664], [10.401, 1.048, 21.662], [1.046, 9.804, 19.991], [10.446, 6.301, 23.615], [2.33, 6.349, 18.257], [9.071, 2.656, 19.732], [3.719, 2.827, 19.876], [2.427, 8.053, 21.853], [2.429, 1.052, 21.856], [8.887, 1.141, 17.647], [6.563, 2.794, 22.148], [7.649, 2.789, 18.261], [1.311, 9.802, 22.142], [0.991, 4.534, 18.085], [4.944, 1.114, 19.534], [10.442, 9.802, 23.617], [1.314, 2.801, 22.144], [2.752, 2.801, 23.673], [4.916, 9.832, 13.437], [1.124, 8.204, 17.979], [8.99, 6.3, 19.997], [7.455, 3.221, 16.268], [5.188, 9.797, 23.615], [9.151, 4.546, 23.245], [5.194, 2.797, 23.621], [5.196, 6.301, 23.621], [7.999, 9.798, 23.68], [2.428, 4.551, 21.858], [3.589, 7.989, 18.046], [10.129, 4.548, 19.576], [10.4, 4.547, 21.659], [2.385, 9.818, 18.219], [8.673, 4.521, 18.182], [1.76, 8.673, 15.234], [3.704, 1.394, 17.798], [6.833, 10.412, 13.146], [8.819, 9.886, 13.703], [3.453, 4.564, 17.939], [9.893, 5.055, 15.135], [1.176, 1.101, 18.088], [1.521, 3.539, 15.072], [9.485, 2.356, 14.71], [5.237, 2.862, 15.116], [9.14, 6.956, 15.686], [3.08, 9.836, 16.22], [7.088, 1.777, 12.613], [7.302, 2.612, 14.379], [6.22, 0.876, 17.825], [2.578, 5.211, 14.874], [0.468, 10.133, 15.674], [6.109, 4.524, 18.011], [7.032, 6.691, 12.33], [7.485, 9.781, 18.201], [4.783, 0.864, 15.956], [5.967, 4.675, 15.936]]}, "run_times": ["melt and quench of 2 cells with the learned potential PET-MAD, 64 runs (167 atoms): 2,192 to 5,399 s each on 4 vCPUs (AMD EPYC, Intel Xeon).", "r²SCAN relaxation, 127 runs (167 atoms): 117 to 1,279 s each on 16 vCPUs (AMD EPYC, Intel Xeon).", "HSE06 single point, 4 runs (167 atoms): 496 to 995 s each on 16 vCPUs (AMD EPYC, Intel Xeon)."]}